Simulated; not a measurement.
{"material": "amorphous Hf₈₅Si₁₅ oxynitride with 50% N", "nominal_atomic_percent": {"Hf": 32.69, "N": 30.77, "O": 30.77, "Si": 5.77}, "how_its_cells_were_made": "The learned potential PET-MAD-S 1.6 cooled 6 melts of about 104 atoms (starting temperature 4400 to 4500 K) at 97 to 99 K/ps, with its pressure corrected to DFT's, to 45% of their starting temperature, and then to 300 K in a few ps. VASP, in r²SCAN+rVV10 without spin, then relaxed each glass's atoms and volume at 0 K. Springs kept the hot anions from pairing. So fast a quench leaves more disorder than a real glass has, and the composition may really crystallise or unmix.", "cell": "Number 1 of 6. One cell's values scatter about the glass's.", "atoms_in_the_cell": {"Hf": 34, "N": 32, "O": 32, "Si": 6}, "structure": {"method": "A learned potential's quench, last relaxed in r²SCAN+rVV10 by our DFT code.", "cubic_cell_side_angstrom": 10.994, "positions_angstrom": {"Hf": [[1.37, 7.59, 7.23], [9.35, 10.21, 10.71], [7.48, 4.12, 2.05], [8.39, 6.83, 0.62], [7.02, 1.97, 10.14], [5.46, 6.89, 1.61], [10.23, 2.03, 0.57], [0.08, 10.86, 2.9], [1.69, 10.72, 8.88], [3.98, 9.51, 6.12], [1.05, 8.09, 0.35], [4.69, 3.96, 3.42], [8.35, 1.84, 5.38], [1.92, 4.55, 5.05], [4.35, 8.75, 9.49], [7.58, 10.3, 7.61], [0.21, 0.32, 6.05], [6.13, 5.55, 9.69], [4.98, 1.25, 7.02], [2.35, 2.75, 8.89], [6.92, 4.07, 7.07], [1.99, 2.86, 2.13], [0.62, 5.15, 10.05], [9.64, 7.47, 9.07], [10.13, 2.56, 8.25], [2.54, 10.87, 0.83], [9.81, 5.31, 6.32], [3.91, 6.38, 6.43], [6.35, 9.77, 4.04], [6.9, 7.3, 7.18], [7.85, 1.15, 2.5], [10.75, 5.78, 3.1], [2.64, 8.38, 3.49], [7.6, 6.6, 3.98]], "N": [[6.1, 5.33, 3.16], [1.81, 6.04, 3.6], [9.5, 0.22, 1.6], [10.97, 3.5, 2.22], [7.7, 6.71, 9.0], [1.39, 9.4, 2.04], [8.2, 2.59, 0.85], [3.97, 0.65, 5.43], [10.54, 1.51, 4.5], [8.54, 2.99, 3.64], [3.39, 4.42, 1.86], [0.93, 1.59, 7.66], [6.78, 5.48, 0.58], [7.75, 0.29, 4.32], [9.99, 8.33, 0.11], [1.06, 6.08, 1.03], [10.81, 4.36, 4.72], [3.46, 7.31, 1.92], [2.56, 8.1, 5.54], [8.84, 3.43, 6.85], [6.66, 3.66, 9.04], [7.72, 5.8, 5.96], [1.95, 5.68, 6.7], [9.89, 6.93, 4.64], [3.56, 0.98, 2.39], [2.38, 9.33, 10.25], [2.53, 2.72, 4.08], [6.16, 10.83, 2.15], [1.03, 1.11, 1.53], [5.96, 2.54, 2.69], [6.93, 8.31, 0.85], [8.76, 5.86, 2.37]], "O": [[9.31, 0.62, 6.9], [0.27, 3.05, 10.11], [6.61, 0.87, 8.34], [5.31, 7.84, 5.97], [0.93, 9.72, 7.3], [10.46, 9.7, 4.82], [10.35, 7.11, 7.24], [0.12, 10.95, 10.18], [9.7, 5.79, 10.38], [6.05, 7.82, 3.32], [1.71, 0.01, 4.36], [3.91, 2.71, 7.75], [2.61, 1.19, 10.12], [9.1, 1.52, 9.68], [8.36, 8.67, 6.37], [4.78, 7.01, 10.36], [4.22, 9.48, 4.0], [6.07, 10.31, 6.13], [7.31, 10.78, 10.73], [8.97, 9.41, 8.83], [10.78, 4.53, 8.12], [6.16, 8.97, 8.38], [6.36, 2.48, 6.01], [5.48, 5.76, 7.62], [2.48, 4.5, 9.72], [8.17, 8.66, 3.88], [3.35, 7.82, 7.96], [0.82, 7.13, 9.34], [3.75, 10.56, 7.97], [4.06, 4.81, 5.19], [4.76, 9.92, 0.15], [5.34, 1.67, 0.26]], "Si": [[10.26, 3.02, 3.74], [3.02, 1.04, 4.14], [9.36, 8.51, 5.0], [6.32, 9.87, 0.7], [5.16, 1.3, 1.84], [2.51, 5.89, 1.99]]}}, "density": {"method": "The volume that VASP's r²SCAN+rVV10 gave after the learned potential's quench.", "known_error": "It was 4% from the measured density (root mean square) in 45 oxide glasses and dense films.", "g_per_cm3": 8.99}, "thermal_conductivity": {"method": "Calculated by the harmonic theory of Allen and Feldman, in r²SCAN+rVV10 without spin, by our plane-wave PAW DFT code. That relaxed the cell's atoms again at its volume, to 0.003 eV/Å, and found its force constants by perturbation theory, at 500 eV and Γ. They were interpolated to 4×4×4 wavevectors, with the long-ranged forces of the Born charges. A mode's diffusivity sums its couplings to the others by the heat flux, and we gave that sum's delta function a Gaussian's standard deviation of 1.2 meV, which is four spacings of the lower half of the modes. The modes have Bose–Einstein statistics, and the structure is frozen at every temperature. Anharmonicity, the long free paths of sound waves, any electrons' heat and a film's interfaces are left out.", "known_error": "It usually reads low, and it failed its check on films. For about 55 bulk oxide glasses at room temperature, it gave a median 0.8 of the measured value, and 0.65 to 1.1 for eight in ten. About a quarter of those were measured as diffusivities, which we multiplied by our own heat capacities. For 19 oxide and nitride films the median was 0.8 too, but that range was 0.5 to 1.6, and it predicted the changes between one laboratory's films no better than assuming none. In–Zn and In–Ga–Zn oxides read 0.45 to 0.75, and no oxide of Hf or Zr could be checked. Other temperatures are nearly unchecked, and the cold values can be much lower still, as Si₃N₄'s was at 100 K.", "at_300_k_w_per_m_k": 0.713, "along_x_y_and_z_at_300_k_w_per_m_k": [0.693, 0.733, 0.715], "by_temperature_w_per_m_k": {"100 K": 0.358, "150 K": 0.485, "200 K": 0.584, "250 K": 0.658, "300 K": 0.713, "400 K": 0.785, "500 K": 0.825, "600 K": 0.85}}, "dielectric_response": {"method": "Perturbation theory in r²SCAN+rVV10 by our DFT code, on a shifted 2×2×2 mesh, with the ions' part from the harmonic modes at Γ. One soft mode can dominate that part in a cell.", "known_error": "These weren't themselves checked against measurements. In 356 oxide cells both constants were a median 2% above those of a method in VASP, whose static constant erred by about 25% against measured oxides. That one was 1.6 to 1.8 times too high for five of nine films with much La or Zr, and only 0.4 to 0.6 of the four highest measured constants, those of Nb₂O₅, SrTa₂O₆, LaLuO₃ and a bismuth borate.", "electronic_dielectric_constant": 5.49, "static_dielectric_constant": 20.6, "mean_born_charges_e": {"Hf": 4.83, "N": -3.13, "O": -2.65, "Si": 3.44}}, "run_times": ["r²SCAN+rVV10 relaxation, perturbation theory with a field and Allen–Feldman sums in our DFT code (104 atoms): 1,139 s on 16 vCPUs (AMD EPYC)."]}